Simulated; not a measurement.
{"formula": "Sr2MgMoO6", "space_group": "P2_1/c", "property": "effective masses", "method": {"name": "r²SCAN without spin–orbit coupling or phonons, as the bare bands' conductivity masses, averaged over each edge's carriers at 300 K", "program": "The DFT code and BoltzTraP2 26.3.1", "known_error": "In our tests against HSE06 with spin–orbit coupling, r²SCAN's mean masses were 8% off for the electrons of 12 semiconductors and 13% off for the holes of nine, which were mostly too light."}, "notes": ["A carrier's mass is the harmonic mean over directions.", "The distance to the next band is the least at one k-point, among the states within 0.1 eV of the edge.", "Coordinates of k are in the reciprocal axes of the conventional cell.", "The remaining notes are on the crystal's structure and ground state.", "The gap in r²SCAN is typically 20 to 30% too narrow, by our tests."], "structure": {"cell": {"a": 5.603, "b": 5.577, "c": 9.662, "beta": 125.38}, "sites": [["Sr", "4e", 0.2519, 0.0085, 0.7498], ["Mg", "2a", 0, 0, 0], ["Mo", "2d", 0.5, 0, 0.5], ["O", "4e", 0.2129, 0.003, 0.2593], ["O", "4e", 0.2712, 0.7288, 0.0239], ["O", "4e", 0.2966, 0.2457, 0.0241]], "relaxed_in": "r²SCAN", "starting_structure": "a calculated one from the Alexandria database"}, "values": {"electron_mass_mₑ": 1.3, "electron_masses_by_direction_mₑ": {"along b": 1.1, "at 2° from a": 1.2, "at 2° from the normal to the ab plane": 1.7}, "electron_density_of_states_mass_mₑ": 2.5, "effective_density_of_conduction_states_at_300_K_per_cm3": 1e+20, "conduction_bottom_at": "Γ", "distance_to_the_next_conduction_band_eV": 0.0, "hole_mass_mₑ": 2.5, "hole_masses_by_direction_mₑ": {"along b": 2.0, "along a": 2.0, "normal to the ab plane": 4.7}, "hole_density_of_states_mass_mₑ": 6.9, "effective_density_of_valence_states_at_300_K_per_cm3": 4.6e+20, "valence_top_at": "near k = (0, 0, 0.33)", "distance_to_the_next_valence_band_eV": 0.0}, "ground_state": {"method": "r²SCAN", "program": "dft", "energy_above_hull_meV_per_atom": 0, "magnetic_order": "none"}, "notes_on_the_results": {"notes": ["The valence band comes within 0.02 eV of its top at Γ too."]}, "run_times": {"this_property": ["r²SCAN single point with band energies, 6 runs (20 atoms, 36 k-points): from 7 s (bands at 67 k-points) to 21 s (bands at 320 k-points) on 16 vCPUs, summing to 80 s.", "r²SCAN single point with band energies (20 atoms, 36 k-points, bands at 1 k-point): 11 s on 4 vCPUs (AMD EPYC).", "BoltzTraP2, band interpolation and Boltzmann transport (20 atoms, 11 bands, 681 irreducible k-points): 29 s on 4 vCPUs (AMD EPYC).", "Together these used 24 vCPU-minutes."]}}